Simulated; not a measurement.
{"formula": "SrMoMnP2", "space_group": "I-4m2", "property": "orbital make-up of the electronic states", "method": {"name": "r²SCAN, with Löwdin's projections of the states", "program": "our DFT code", "known_error": "In our tests on 61 crystals, our DFT code and VASP agreed within 0.05 eV on a centre and 1 point on a share nine times in ten, but another choice of orbitals often changes a share by 10 to 60% of itself, and typically moves a centre by 0.1 eV, or by 0.3 for an early metal's d and 0.7 for a metal's p."}, "notes": ["Our DFT code projects the states on free atoms' orbitals, made orthogonal by Löwdin's method, and our own script averages over energy, so counts and shares are approximate.", "A shell's centre is the mean energy of the middle 80% of its filled states, over all its element's atoms, and its marks are the means around their 10% and 90% points. Its count includes its share of the bonds, so a formally empty shell has one too.", "Energies are from the Fermi level, and states are counted down to −12 eV, or −17 for Mo 4d and P 3p. A shell may have gaps between its marks, so its centre is a mean and needn't be a level. Weight in a distant band can pull a mark far out, and the centre too.", "Densities of states are of both spins, and are converged to about 5%, except beside narrow peaks and in dips. Those at the Fermi level are averaged over about 0.1 eV, so beside a steep edge they take in its tail.", "The rest of the states lies in shells that aren't named, such as most elements' outer s, or in no orbital, as between the atoms. Most metals' empty p shells aren't projected on, so their neighbours' counts and shares take in part of that weight.", "The empty d shell of Sr is projected on for the shares, and not for the counts.", "The d shell of Sr is wide enough to take in part of the neighbours' states, so its weight at the Fermi level can be too high.", "The remaining notes are on the crystal's structure and ground state.", "r²SCAN can give a metal moments that are too large, or that the real one lacks, and can choose the wrong order."], "structure": {"cell": {"a": 3.939, "c": 12.418}, "sites": [["Sr", "2a", 0, 0, 0], ["Mo", "2c", 0, 0.5, 0.25], ["Mn", "2d", 0, 0.5, 0.75], ["P", "4e", 0, 0, 0.3606]], "relaxed_in": "r²SCAN", "starting_structure": "a calculated one from the Alexandria database"}, "values": {"filled_shells": {"Mo 4d": {"electrons_per_atom": 5.6, "centre_eV": -2.67, "lower_mark_eV": -6.4, "upper_mark_eV": -0.4}, "Mn 3d": {"electrons_per_atom": 5.7, "centre_eV": -2.84, "lower_mark_eV": -4.9, "upper_mark_eV": -1.0}, "P 3p": {"electrons_per_atom": 4.0, "centre_eV": -3.95, "lower_mark_eV": -5.5, "upper_mark_eV": -1.8}}, "states_at_the_fermi_level_per_eV_per_atom": 0.49, "mean_states_per_eV_per_atom_in_ranges_from_the_fermi_level": {"−1.5 to 0 eV": 0.56, "−0.3 to 0 eV": 0.5, "0 to 0.3 eV": 0.46, "0 to 1.5 eV": 0.54}, "shares_at_the_fermi_level_percent": {"Mo 4d": 44, "Mn 3d": 21, "P 3p": 13, "Sr 4d": 12, "the rest": 9}, "states_at_the_fermi_level_per_eV_per_atom_of_its_element": {"Sr 4d": 0.3, "Mo 4d": 1.08, "Mn 3d": 0.52, "P 3p": 0.16}}, "ground_state": {"method": "r²SCAN", "program": "our DFT code", "energy_above_hull_meV_per_atom": 78, "magnetic_order": "ferromagnetic"}, "notes_on_the_results": {"notes": ["Within 1.5 eV of the Fermi level the density of states, per eV and atom and averaged over about 0.1 eV, is highest (0.92) at the upper end of that range. Within 1.5 eV of the Fermi level it is lowest (0.39) at +0.30 eV."]}, "run_times": {"this_property": ["Our DFT code, r²SCAN single point with density of states, 2 runs (5 atoms, 10×10×10 k-mesh, 18×18×18 k-mesh for the density of states, spin-polarised): 46 to 49 s each on 16 vCPUs (AMD EPYC).", "Of these, the runs added for the analysis of the shells (methods run: r²SCAN) used 12 vCPU-minutes.", "Of these, the runs added for the analysis of the Fermi level (methods run: r²SCAN) used 13 vCPU-minutes.", "A calculation may also rest on runs that weren't added for it."]}}